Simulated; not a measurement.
{"material": "amorphous SiO₂/largely crystalline HfO₂ with an oxide layer of 75% Tb and 25% P", "family": "dipole layers between amorphous silica and largely crystalline hafnia", "design": {"dopant": "Tb", "codopant": "P", "share": 25}, "added_cations_1e14_per_cm2": {"P": 1.81, "Tb": 5.44}, "method": "Learned potentials made this structure. NEP89 quenched the two films, and PET-MAD relaxed them, and then, with every mass set to 25 u, melted the middle of the stack at 5000 K, held it at 3200 K for 4.5 ps, cooled it to 1400 K in 9 ps and then to 100 K, and relaxed it. r²SCAN in our DFT code at 500 eV (PAW, Γ point, dipole correction) then relaxed it for up to 12 steps, towards 0.12 eV/Å. Atoms tagged 0 stayed where the potentials put them, and those tagged 2 moved as one body. The undoped stacks' and crystalline oxides' values were calculated beforehand in our DFT code, with the same PAW files. A threshold shift is the vacuum step of a blank, which is the same stack with a layer of HfO₂, less this stack's. The learned potential is poor for open 4f shells, so it melted Y in place of Tb, and only the DFT relaxation tells the two apart. There Tb is trivalent, with its 4f electrons held in the core, so their levels are left out of the gap. In trials with P alone, no chain of bonds joined the silica to the hafnia in 3 of 16 cells. The shift of such a cell is that of two separate faces with the oxide between them, and not of a bonded gate stack.", "check_against_measurements": "This method missed its check: for six elements, differences between mean shifts were 0.32 V off, where 0.25 was allowed and predicting no change gives 0.44. That supports a large change's direction, and not its size. The other quantities are unchecked. No measured shift was compared for P. No measured shift was compared for Tb.", "limits": "There is no silicon channel, gate metal or fixed charge, and the layer was put at the interface by hand. The potentials have no explicit long-range electrostatics. PET-MAD's energies favour large dipoles more than r²SCAN's do, so it probably exaggerates differences between layers. The slab's free faces can set its gap. The melt's height is fixed by an assumed volume for each oxide, which the added thickness mostly repeats.", "note": "This is one small glass. Its step scatters from glass to glass by 0.6 to 1.2 V, depending on the layer, so only the mean of many is a prediction. A state's shares are as our DFT code divides it among the atoms, and another division would give other shares.", "caution": "Some of these results are doubtful; see the notes after them.", "zero_of_the_shifts": "The blank only adds HfO₂ to HfO₂, which should shift nothing, yet its vacuum step lies 0.26 ± 0.05 V from that of the stack with no layer, for an unknown cause. So the zero of these shifts is unsure by about that much, and those from the blank were mostly more negative than the measured ones.", "threshold_shift_of_all_cells_V": {"mean": -0.314, "standard_error": 0.079, "cells": 126, "mean_from_the_stack_with_no_layer": -0.048}, "r2SCAN": {"vacuum_step_hafnia_less_silica_eV": 0.396, "slab_gap_eV": 3.639, "highest_filled_state_shares": {"O": 0.96, "Si": 0.0, "Hf": 0.04, "Tb": 0.0, "P": 0.0}, "lowest_empty_state_shares": {"O": 0.68, "Si": 0.17, "Hf": 0.03, "Tb": 0.13, "P": 0.0}, "threshold_shift_V": -2.018, "largest_force_left_eV_per_angstrom": 0.11, "dopants": {"P": {"effective_coordination_number": 3.98, "oxygen_bond_angstrom": 1.545, "share_of_its_oxygens_on_Si": 0.0, "share_of_its_oxygens_on_Hf": 0.62}, "Tb": {"effective_coordination_number": 5.0, "oxygen_bond_angstrom": 2.258, "share_of_its_oxygens_on_Si": 0.34, "share_of_its_oxygens_on_Hf": 0.62}}, "Si_O_Si_bridges": 43, "oxygens_on_one_Si": 10, "O_O_bonds": 0}, "structure_from_the_learned_potentials": {"cell_angstrom": [10.5, 10.5, 29.0], "elements": "O Si O Si O O O Si Si Si Si O O O O O O O Si O O O O O O O O Si Si O O O Si Si Si Si O O O O O Si O Si Si O O Si O O O Si Si Si O O Si O O O O O O O O O O Si Si O O Si O O O O Hf O Hf O Hf O O O O O O O Hf O O O O Hf O Hf Hf Hf Hf Hf O O O O O O O O Hf Hf O O O O O O O O Hf Hf O O Hf O Hf O O Hf O Hf O Hf O O Hf O Hf O Hf Hf O Hf O O O O Tb O O Tb O O Tb O O O Tb Tb O O O Tb O P P O", "tags": "1110001101110111100011001101110100101100111100011110000000010000010000011221121111111212211212212211222212111121112221121222222221121121221211221111111111111111111111", "positions_angstrom": [[4.878, 6.567, 11.435], [5.174, 2.462, 15.502], [5.831, 4.299, 11.515], [8.991, 2.382, 6.196], [5.299, 9.043, 7.095], [9.316, 6.219, 5.11], [4.746, 9.152, 11.778], [8.57, 0.902, 11.569], [4.609, 7.704, 7.678], [1.675, 4.305, 11.137], [6.275, 2.731, 11.291], [1.646, 10.272, 10.004], [9.418, 9.768, 7.458], [10.008, 1.224, 12.148], [6.954, 5.637, 9.592], [2.952, 3.738, 12.029], [4.326, 5.155, 9.401], [3.86, 3.095, 7.984], [1.38, 1.75, 6.555], [6.755, 5.609, 5.103], [3.832, 2.237, 16.404], [4.77, 7.847, 9.282], [10.026, 8.776, 5.109], [5.055, 3.831, 5.844], [7.61, 2.214, 12.031], [8.545, 0.944, 9.923], [8.08, 2.36, 7.55], [4.21, 8.02, 10.804], [10.092, 5.453, 11.16], [1.215, 5.867, 11.332], [10.437, 7.407, 7.308], [6.498, 2.548, 9.692], [5.292, 5.45, 5.776], [2.692, 6.386, 6.127], [2.588, 0.81, 9.237], [8.342, 5.941, 8.736], [2.599, 7.995, 10.66], [9.595, 5.419, 9.607], [0.071, 2.704, 6.469], [8.96, 0.892, 5.492], [1.952, 4.128, 9.562], [3.413, 2.067, 11.923], [0.092, 3.828, 11.506], [1.213, 8.877, 10.678], [9.948, 10.167, 5.96], [8.339, 5.241, 7.295], [8.464, 3.611, 5.277], [7.496, 1.548, 8.837], [9.106, 6.248, 12.064], [0.718, 8.947, 12.229], [5.05, 1.885, 11.96], [4.161, 2.634, 6.462], [5.199, 0.071, 7.61], [8.218, 5.172, 5.676], [0.951, 0.298, 5.957], [2.693, 2.35, 5.79], [10.4, 7.28, 5.677], [2.547, 5.174, 7.22], [3.906, 0.121, 8.589], [10.447, 8.426, 9.713], [8.208, 7.57, 8.577], [5.4, 6.366, 7.143], [3.919, 6.022, 5.093], [6.625, 0.3, 8.318], [1.715, 1.569, 8.119], [3.028, 1.846, 10.384], [4.995, 1.237, 6.484], [9.597, 8.398, 8.308], [3.162, 4.442, 8.548], [3.12, 7.67, 7.021], [1.366, 6.71, 5.276], [5.572, 5.467, 10.368], [1.438, 5.633, 19.708], [1.73, 9.859, 23.903], [1.731, 6.361, 23.907], [3.415, 8.929, 15.054], [2.338, 2.267, 17.764], [1.728, 2.858, 23.903], [1.063, 5.139, 15.489], [9.609, 6.645, 18.738], [4.066, 10.368, 16.401], [1.467, 7.075, 16.762], [0.512, 1.327, 18.07], [9.874, 5.286, 16.749], [5.304, 0.911, 14.936], [4.135, 4.611, 21.893], [4.105, 8.765, 17.624], [9.384, 4.617, 21.892], [2.881, 8.11, 23.479], [1.322, 3.958, 17.273], [10.37, 6.562, 14.677], [9.388, 8.109, 21.894], [2.115, 0.316, 16.33], [2.877, 1.109, 23.476], [6.656, 1.112, 22.09], [7.401, 1.849, 17.999], [0.295, 9.859, 22.374], [5.546, 6.361, 22.378], [9.971, 7.422, 16.66], [5.079, 7.933, 19.278], [9.381, 1.116, 21.891], [1.41, 4.611, 22.089], [9.421, 9.863, 23.842], [9.419, 2.863, 23.843], [3.25, 3.38, 19.119], [9.423, 6.361, 23.849], [5.091, 6.254, 20.34], [7.818, 7.011, 16.003], [10.201, 0.241, 16.502], [10.393, 4.722, 18.754], [6.66, 4.612, 22.087], [10.286, 9.097, 15.159], [0.121, 9.84, 20.304], [3.926, 6.322, 18.158], [4.131, 1.11, 21.893], [6.982, 6.36, 23.906], [4.172, 9.862, 23.851], [7.912, 10.095, 12.274], [10.042, 1.141, 19.851], [8.126, 1.111, 23.475], [5.234, 9.956, 20.09], [4.172, 6.358, 23.847], [8.131, 8.11, 23.477], [1.415, 8.11, 22.087], [2.877, 4.608, 23.477], [6.979, 2.863, 23.904], [6.662, 8.109, 22.089], [5.542, 2.862, 22.377], [6.981, 9.859, 23.904], [3.389, 7.24, 16.414], [0.149, 3.056, 20.155], [5.543, 9.86, 22.378], [6.345, 2.964, 16.52], [9.708, 9.128, 17.671], [0.292, 2.861, 22.374], [3.518, 0.761, 18.775], [8.129, 4.611, 23.477], [1.406, 1.11, 22.087], [10.128, 2.697, 13.569], [0.294, 6.362, 22.377], [6.882, 7.962, 18.853], [3.343, 5.156, 19.81], [4.137, 8.116, 21.896], [4.169, 2.86, 23.846], [5.707, 0.446, 17.804], [8.441, 1.056, 16.547], [7.924, 4.544, 16.178], [7.144, 7.854, 13.726], [8.509, 3.531, 18.192], [9.442, 7.99, 13.29], [2.736, 1.151, 13.001], [8.276, 0.574, 19.289], [8.838, 8.505, 19.612], [5.083, 3.546, 14.332], [5.719, 1.982, 19.663], [2.965, 5.776, 14.999], [4.403, 5.28, 13.504], [6.0, 9.931, 13.343], [5.487, 6.578, 15.192], [1.139, 3.821, 14.084], [6.135, 9.0, 15.591], [1.643, 10.134, 14.082], [8.719, 3.62, 14.502], [6.648, 7.627, 15.186], [4.999, 0.721, 19.198], [0.182, 1.232, 14.773]]}, "structure_after_r2SCAN": {"cell_angstrom": [10.5, 10.5, 29.0], "elements": "O Si O Si O O O Si Si Si Si O O O O O O O Si O O O O O O O O Si Si O O O Si Si Si Si O O O O O Si O Si Si O O Si O O O Si Si Si O O Si O O O O O O O O O O Si Si O O Si O O O O Hf O Hf O Hf O O O O O O O Hf O O O O Hf O Hf Hf Hf Hf Hf O O O O O O O O Hf Hf O O O O O O O O Hf Hf O O Hf O Hf O O Hf O Hf O Hf O O Hf O Hf O Hf Hf O Hf O O O O Tb O O Tb O O Tb O O O Tb Tb O O O Tb O P P O", "tags": "1110001101110111100011001101110100101100111100011110000000010000010000011221121111111212211212212211222212111121112221121222222221121121221211221111111111111111111111", "positions_angstrom": [[4.874, 6.62, 11.381], [5.009, 2.645, 15.336], [5.837, 4.336, 11.472], [8.991, 2.382, 6.196], [5.299, 9.043, 7.095], [9.316, 6.219, 5.11], [4.68, 9.24, 11.674], [8.597, 0.937, 11.531], [4.609, 7.704, 7.678], [1.634, 4.329, 11.111], [6.296, 2.781, 11.266], [1.666, 10.281, 9.993], [9.418, 9.768, 7.458], [10.031, 1.25, 12.115], [6.95, 5.644, 9.562], [2.941, 3.795, 11.965], [4.324, 5.175, 9.379], [3.86, 3.095, 7.984], [1.38, 1.75, 6.555], [6.755, 5.609, 5.103], [3.626, 2.457, 16.172], [4.773, 7.865, 9.26], [10.026, 8.776, 5.109], [5.055, 3.831, 5.844], [7.652, 2.277, 11.986], [8.571, 0.967, 9.888], [8.08, 2.36, 7.55], [4.183, 8.056, 10.761], [10.062, 5.494, 11.118], [1.178, 5.889, 11.318], [10.437, 7.407, 7.308], [6.502, 2.56, 9.668], [5.292, 5.45, 5.776], [2.692, 6.386, 6.127], [2.6, 0.828, 9.24], [8.342, 5.941, 8.736], [2.575, 7.969, 10.604], [9.622, 5.432, 9.549], [0.071, 2.704, 6.469], [8.96, 0.892, 5.492], [1.934, 4.155, 9.538], [3.436, 2.148, 11.89], [0.037, 3.852, 11.408], [1.213, 8.886, 10.649], [9.948, 10.167, 5.96], [8.339, 5.241, 7.295], [8.464, 3.611, 5.277], [7.495, 1.552, 8.831], [9.036, 6.304, 11.957], [0.673, 8.971, 12.161], [5.078, 1.911, 11.911], [4.161, 2.634, 6.462], [5.199, 0.071, 7.61], [8.218, 5.172, 5.676], [0.951, 0.298, 5.957], [2.693, 2.35, 5.79], [10.4, 7.28, 5.677], [2.547, 5.174, 7.22], [3.906, 0.121, 8.589], [10.451, 8.434, 9.688], [8.208, 7.57, 8.577], [5.4, 6.366, 7.143], [3.919, 6.022, 5.093], [6.625, 0.3, 8.318], [1.715, 1.569, 8.119], [3.058, 1.883, 10.352], [4.995, 1.237, 6.484], [9.597, 8.398, 8.308], [3.162, 4.442, 8.548], [3.12, 7.67, 7.021], [1.366, 6.71, 5.276], [5.57, 5.499, 10.344], [1.318, 5.891, 19.444], [1.545, 10.177, 23.676], [1.546, 6.68, 23.68], [3.289, 9.132, 14.87], [2.162, 2.497, 17.568], [1.543, 3.177, 23.676], [0.9, 5.346, 15.319], [9.435, 6.892, 18.578], [3.874, 10.573, 16.238], [1.318, 7.29, 16.579], [0.327, 1.58, 17.864], [9.718, 5.526, 16.588], [5.186, 1.097, 14.811], [3.95, 4.93, 21.666], [3.887, 8.984, 17.459], [9.2, 4.935, 21.665], [2.696, 8.428, 23.252], [1.16, 4.179, 17.062], [10.219, 6.762, 14.514], [9.203, 8.427, 21.667], [1.934, 0.486, 16.171], [2.692, 1.428, 23.249], [6.471, 1.43, 21.863], [7.219, 2.063, 17.787], [0.11, 10.178, 22.146], [5.361, 6.679, 22.151], [9.832, 7.649, 16.504], [4.893, 8.21, 19.098], [9.197, 1.434, 21.664], [1.225, 4.93, 21.862], [9.236, 10.182, 23.614], [9.234, 3.182, 23.616], [3.1, 3.622, 18.896], [9.238, 6.679, 23.622], [4.956, 6.522, 20.111], [7.695, 7.216, 15.826], [9.995, 0.466, 16.35], [10.252, 4.979, 18.582], [6.475, 4.931, 21.86], [10.076, 9.311, 14.982], [-0.05, 10.154, 20.08], [3.794, 6.513, 17.938], [3.946, 1.429, 21.666], [6.797, 6.679, 23.679], [3.987, 10.18, 23.624], [7.887, 10.153, 12.209], [9.842, 1.432, 19.644], [7.942, 1.43, 23.248], [5.073, 10.239, 19.888], [3.987, 6.677, 23.62], [7.946, 8.428, 23.25], [1.23, 8.429, 21.86], [2.693, 4.927, 23.25], [6.794, 3.181, 23.677], [6.477, 8.428, 21.862], [5.357, 3.18, 22.15], [6.796, 10.178, 23.677], [3.237, 7.444, 16.251], [-0.009, 3.348, 19.938], [5.358, 10.178, 22.151], [6.146, 3.194, 16.358], [9.553, 9.353, 17.501], [0.107, 3.18, 22.147], [3.352, 1.003, 18.556], [7.944, 4.93, 23.25], [1.221, 1.429, 21.86], [9.992, 2.875, 13.447], [0.109, 6.68, 22.15], [6.67, 8.255, 18.603], [3.208, 5.39, 19.6], [3.952, 8.435, 21.669], [3.984, 3.179, 23.618], [5.528, 0.657, 17.591], [8.226, 1.249, 16.319], [7.755, 4.775, 16.027], [6.938, 7.96, 13.551], [8.35, 3.718, 17.976], [9.266, 8.148, 13.139], [2.749, 1.251, 12.964], [8.093, 0.801, 19.081], [8.632, 8.775, 19.431], [4.967, 3.684, 14.123], [5.553, 2.246, 19.405], [2.803, 5.971, 14.84], [4.29, 5.48, 13.424], [5.889, 10.113, 13.254], [5.354, 6.731, 15.097], [0.997, 4.025, 13.9], [6.008, 9.168, 15.424], [1.468, 10.299, 13.967], [8.59, 3.815, 14.36], [6.503, 7.79, 15.032], [4.833, 0.977, 18.976], [0.072, 1.481, 14.677]]}, "notes_on_the_results": {"known_limit": "Where our DFT code holds a lanthanide's 4f shell in the core, it uses pslibrary's PAW files with an added f projector. That projector was set by agreement with VASP, so a repeat in VASP isn't wholly independent. "}, "run_times": ["melt and quench of 2 cells with the learned potential PET-MAD, 64 runs (166 atoms): 2,420 to 5,360 s each on 4 vCPUs (AMD EPYC, Intel Xeon).", "r²SCAN relaxation in our DFT code, 128 runs (166 atoms): 146 to 1,028 s each on 16 vCPUs (AMD EPYC, Intel Xeon).", "HSE06 single point in our DFT code, 4 runs (166 atoms): 544 to 955 s each on 16 vCPUs (AMD EPYC, Intel Xeon)."]}